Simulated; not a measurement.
{"formula": "Cs2Er2PaS6", "space_group": "C2/m", "property": "relaxed structure and formation energy", "method": {"name": "r²SCAN+rVV10", "program": "our DFT code", "known_error": "On compounds of Pa to Cm in our tests, with or without rVV10, it missed over 50 measured formation enthalpies by 0.07 to 0.08 eV per atom and 147 volumes by 2.2% on average. Its competing phases and elements may have used any of our builds. Put on one zero, their energies agreed within 0.13 meV per atom in nine of ten, but about one magnetic run in fifty ended in another state."}, "notes": ["A learned potential took the relaxation's first steps, and DFT finished it. No distortion of lower symmetry was looked for, except any that an order of spins or orbitals brings, so the crystal may be unstable against one.", "The values with spin–orbit coupling rest on a further run, with no atom moved and the spins started along c. All the others leave it out. With Pa to Cm we haven't tested the coupling's effect on the formation energy against measurement, and it can differ much between functionals and between programs.", "The hull is built from a list of measured and predicted phases of these elements, in the same method. Most of those were relaxed by a learned potential and then loosely by DFT, which in a few left the potential's cell as it was.", "A label such as S1 counts that element's sites, in the structure's order.", "Our list of phases has no other structure of this formula, so none was compared.", "Few compounds of Pa have been made, so a missing competing phase is likelier than usual.", "Er is calculated as trivalent, with its 4f electrons held in the core, so their moment and levels are left out. Its PAW file is pslibrary's, regenerated with an added f projector that was set by agreement with VASP.", "Holding 4f in the core leaves false steps in formation energy from one lanthanide to the next. The energy above the hull mostly cancels these steps. A frozen 4f shell overstates the lanthanides' contraction. In our r²SCAN tests against measured cells, insulators' volumes were typically 2% too large with Pr or Nd and 1 to 2% too small with Dy to Tm, against 0.5% too large with Y, La or Lu.", "A partly filled 5f shell has several states in r²SCAN, and a calculation can end in one that is up to 0.1 eV per atom above the lowest, with another gap and another ranking of the magnetic orders.", "The moments on protactinium are the spins alone, without the orbital moment, which opposes the spin and is usually as large or larger. The real moments on protactinium, and their order, may be quite different, or they may vanish.", "Protactinium has no stable isotope, so this crystal is radioactive.", "In our tests on compounds of Th, Pa and U, spin–orbit coupling's change in the formation energy was up to 0.08 eV per atom more positive in VASP than in our DFT code.", "Its values with spin–orbit coupling are our DFT code's without it, plus the changes that VASP finds in r²SCAN, since our DFT code can't add it with our PAW files that hold 4f electrons in the core.", "r²SCAN+rVV10 can choose the wrong magnetic order, or give one to a crystal that really has none."], "caution": "Some of these results are doubtful; see the notes after them.", "values": {"formation_energy_eV_per_atom": -2.115, "energy_above_hull_meV_per_atom": 0, "band_gap_eV": 0.65, "gap_is_direct": false, "least_direct_gap_eV": 0.69, "density_g_per_cm3": 5.01, "volume_Å3_per_atom": 30.83, "magnetic_order_without_4f_moments": "ferromagnetic", "kind_of_order_is_decided_in_this_method": false, "net_moment_without_4f_moments_μB_per_formula_unit": 1.0, "formation_energy_with_spin_orbit_eV_per_atom": -2.1, "band_gap_with_spin_orbit_eV": 0.56, "dimensions_of_bonding": 3, "is_polar": false, "nearest_neighbours_Å": {"Er–S": 2.72, "Pa–S": 2.74, "Cs–S": 3.48}, "neighbours": {"Cs": "6 S (2 at 3.48, 2 at 3.50 and 2 at 3.51 Å)", "Er": "6 S (4 at 2.72 and 2 at 2.73 Å) [ErS₆ octahedron, angles 86 to 94°]", "Pa": "6 S at 2.74 Å [PaS₆ octahedron, angles 85 to 95°]", "S1": "2 Er at 2.72 Å, 1 Pa at 2.74 Å and 2 Cs at 3.50 Å", "S2": "2 Er at 2.72 and 2.73 Å, 1 Pa at 2.74 Å and 2 Cs at 3.48 and 3.51 Å"}, "shortest_distances_of_other_pairs_Å": {"Cs–Cs": 3.99, "Er–Pa": 3.99, "Er–Er": 3.99}, "lowest_mixture_of_other_formulas": [{"formula": "Cs3Er7S12", "space_group": "Pmn2_1", "share_of_atoms": 0.5, "formation_energy_eV_per_atom": -2.311, "structure_is_by_analogy": true}, {"formula": "Cs2Pa2S5", "space_group": "Cmce", "share_of_atoms": 0.409, "formation_energy_eV_per_atom": -1.855, "structure_is_from": "OQMD"}, {"formula": "CsErS2", "space_group": "P6_3/mmc", "share_of_atoms": 0.091, "formation_energy_eV_per_atom": -2.178, "structure_is_by_analogy": true}], "energy_above_that_mixture_meV_per_atom": -2}, "structure": {"cell": {"a": 6.917, "b": 12.003, "c": 8.497, "beta": 105.92}, "sites": [["Cs", "4g", 0, 0.1675, 0], ["Er", "4h", 0, 0.3336, 0.5], ["Pa", "2c", 0, 0, 0.5], ["S", "4i", 0.2748, 0, 0.3213], ["S", "8j", 0.227, 0.1677, 0.6784]], "relaxed_in": "r²SCAN+rVV10", "before_relaxation": {"source": "a calculated one from the Alexandria database", "space_group": "C2/m", "cell": {"a": 6.976, "b": 12.084, "c": 8.591, "beta": 105.96}, "sites": [["Cs", "4g", 0, 0.1679, 0], ["Er", "4h", 0, 0.3336, 0.5], ["Pa", "2c", 0, 0, 0.5], ["S", "4i", 0.2718, 0, 0.3235], ["S", "8j", 0.2253, 0.1666, 0.6765]]}}, "notes_on_the_results": {"notes": ["Through its 6 S, Er shares edges with 3 Er and 3 Pa. Through its 6 S, Pa shares edges with 6 Er. That count leaves out Cs.", "The formation energy is relative to bcc Cs, hcp Er (taken without spin, though weak 5d moments would lower that metal by about 20 meV per atom in r²SCAN with 4f frozen), tetragonal Pa and orthorhombic S₈.", "The magnetic order is undecided, since the lowest states are too close to rank with confidence.", "The band gap is indirect, from Γ to the zone-boundary point k = (0.5, 0.5, −0.5). Both edges of the gap belong to the majority spin. The least direct gap within one spin lies at the zone-boundary point k = (0, 1, 0). r²SCAN puts the filled 5f levels of protactinium too high and the empty ones too low, so the real gap may be much wider than r²SCAN's. Here k is in the reciprocal axes of the conventional cell.", "In VASP's r²SCAN, the gap with spin–orbit coupling is 0.65 eV, against 0.74 eV without it."]}, "run_times": {"relaxation_and_ground_state": ["The learned potential PET-OMat, first guess at the structure, which DFT may not use (11 atoms): 9 s on 4 vCPUs (Intel Xeon).", "Our DFT code, r²SCAN+rVV10 single point, 2 runs (11 atoms): 17 s (75 k-points, light settings) and 34 s (30 k-points, spin-polarised) on 4 vCPUs (Intel Xeon).", "Our DFT code, r²SCAN+rVV10 single point, 18 runs (spin-polarised): from 5 s (11 atoms, 80 k-points, light settings) to 47 s (44 atoms, 36 k-points) on 16 vCPUs, summing to 6.8 min.", "Our DFT code, r²SCAN+rVV10 relaxation (11 atoms, 63 k-points, spin-polarised, 5 steps): 21 s on 16 vCPUs (Intel Xeon).", "Our DFT code, r²SCAN+rVV10 single point with band energies, 2 runs (11 atoms, 144 k-points, spin-polarised): 34 s (bands at 114 k-points) and 34 s (bands at 18 k-points) on 16 vCPUs (Intel Xeon)."]}}